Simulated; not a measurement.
{"formula": "MnPd3Al2", "space_group": "P4/mmm", "property": "optical response and colour of a metal", "method": {"name": "r²SCAN", "program": "dft", "known_error": "In our tests on 21 metals, its reflectance near 633 nm missed the measured one by 4 percentage points in the median, but by 19 to 28 in copper, TiN and AuAl₂, and in an earlier test by 38 in VN."}, "notes": ["The spectrum is that of independent particles, without local fields or spin–orbit coupling. The free electrons' damping isn't calculated, but taken as 0.1 eV. The transitions between bands are smeared by 0.1 eV, and their lifetimes, which would smooth peaks and dips, are left out.", "A reflectance is a flat surface's at normal incidence, and the colour is that of its mirror reflection in daylight. They and ε are means over polarisations. The film is free-standing and has that mean ε, and the sunlight is AM1.5G. The sphere is far smaller than the wavelength, and a value for a range is a mean over photon energy.", "These are the figures of the magnetic order that is given, and can change much with that order. The plasma energy and colour can be far off if the moments are false.", "The lowest plasmon is taken as the first energy at which ε₁ rises through zero with an ε₂ under 2, or under 5 if that zero is sharp. The strongest peak of energy loss can lie far higher. Over 8 eV ε₁ often grazes zero, so the plasmon can be many eV wide, and another zero could have counted. Its energy hasn't been tested against measurement.", "The remaining notes are on the crystal's structure and ground state.", "r²SCAN can give a metal moments that are too large, or that the real one lacks, and can choose the wrong order."], "structure": {"cell": {"a": 2.997, "c": 9.672}, "sites": [["Mn", "1a", 0, 0, 0], ["Pd", "1d", 0.5, 0.5, 0.5], ["Pd", "2h", 0.5, 0.5, 0.1831], ["Al", "2g", 0, 0, 0.3369]], "relaxed_in": "r²SCAN", "starting_structure": "a calculated one from the Alexandria database"}, "values": {"unscreened_plasma_energy_of_free_electrons_eV": 5.42, "least_unscreened_plasma_energy_over_polarisations_eV": 3.17, "polarisation_of_plasmon_and_onset": "across c", "lowest_plasmon_eV": 16.44, "interband_onset_eV": null, "reflectance_percent": {"450 nm": 47, "550 nm": 55, "633 nm": 55, "650 nm": 57}, "permittivity_at_633_nm": {"ε1": -4.6, "ε2": 11}, "interband_ε2": {"0.5 eV": 57, "0.75 eV": 71, "1 eV": 40, "1.25 eV": 19, "1.5 eV": 12, "2 eV": 11, "3 eV": 8.5, "5 eV": 6.6}, "plasmonic_quality_−ε1/ε2_at_633_nm": 0.4, "colour_CIELAB": {"L*": 78, "a*": -3, "b*": 7, "C*": 7}, "sunlight_absorbed_by_an_opaque_piece_percent": 34, "daylight_through_a_10_nm_film_percent": 34, "width_of_hyperbolic_range_eV": 0.02, "absorption_of_a_small_sphere_in_water_um2_per_um3": {"400 to 700 nm": 24, "700 to 1350 nm": 5.6}, "mean_interband_ε2_from_800_to_2500_nm": 41}, "ground_state": {"method": "r²SCAN", "program": "dft", "energy_above_hull_meV_per_atom": 18, "magnetic_order": "antiferromagnetic"}, "notes_on_the_results": {"notes": ["The free electrons' plasma energy is 5.42 eV (6.2 across c and 3.2 along c). The plasmon is given for light polarised across c, where the crystal conducts best. That polarisation's ε₁ first rises through zero at 3.14 eV, but with an ε₂ of 8.0 that is too damped to count as a plasmon. The lowest zero that is sharp, or has little loss, is the plasmon at 16.44 eV.", "Up to 8 eV, the mean ε₂ of the transitions between bands has a local peak of 76 at 0.7 eV. For light polarised across c, the ε₂ of the transitions between bands is already over 1 at 0.3 eV, the lowest energy that is looked at, so no onset is given. A clear window, in which it stays under 1 just above the plasmon, is looked for only where the plasmon lies under 5 eV.", "At 633 nm, by axis, ε is −2.2 + 12i across c and −9.5 + 11i along c. Depending on the polarisation, it reflects 49% across c and 66% along c, a contrast of 17 points.", "The absorption of a small sphere of it in water has no strong, clear peak between 0.5 and 5 eV, but rises to 70 μm² per μm³ by 5 eV. The sphere's plasmon needs ε₁ near −3.5 and a small ε₂.", "From 3.15 eV to 3.77 eV, ε₁ is negative for one polarisation and positive for another, and that is the widest of several such stretches. But to count as hyperbolic it has to be larger in size than ε₂ in both, and no such range is 0.05 eV wide. Within that stretch it comes nearest at 3.59 eV, where ε is 0.80 + 8.4i across c and −0.63 + 6.0i along c."]}, "run_times": {"this_property": ["r²SCAN single point with independent-particle optics (12 atoms, 512 k-points, 173 bands, k·p interpolation between the k-points, spin-polarised): 2.3 min on 16 vCPUs (AMD EPYC)."]}}